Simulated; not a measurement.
{"formula": "Sr2CuN", "space_group": "Cmcm", "property": "optical response and colour of a metal", "method": {"name": "r²SCAN", "program": "dft", "known_error": "In our tests on 21 metals, its reflectance near 633 nm missed the measured one by 4 percentage points in the median, but by 19 to 28 in copper, TiN and AuAl₂, and in an earlier test by 38 in VN."}, "notes": ["The spectrum is that of independent particles, without local fields or spin–orbit coupling. The free electrons' damping isn't calculated, but taken as 0.1 eV. The transitions between bands are smeared by 0.1 eV, and their lifetimes, which would smooth peaks and dips, are left out.", "A reflectance is a flat surface's at normal incidence, and the colour is that of its mirror reflection in daylight. They and ε are means over polarisations. The film is free-standing and has that mean ε, and the sunlight is AM1.5G. The sphere is far smaller than the wavelength, and a value for a range is a mean over photon energy.", "r²SCAN puts the filled d bands of Cu too high, so any transitions from them begin too low, in a true metal by some tenths of an eV.", "The lowest plasmon is taken as the first energy at which ε₁ rises through zero with an ε₂ under 2, or under 5 if that zero is sharp. The strongest peak of energy loss can lie far higher."], "caution": "The crystal's structure or ground state is in some doubt; see the notes after the results.", "structure": {"cell": {"a": 3.799, "b": 19.1, "c": 5.099}, "sites": [["Sr", "4c", 0, 0.0999, 0.25], ["Sr", "4c", 0, 0.2853, 0.25], ["Cu", "4c", 0, 0.4728, 0.25], ["N", "4c", 0, 0.6907, 0.25]], "relaxed_in": "r²SCAN", "starting_structure": "a guess, made by putting other elements into a known structure and scaling its cell"}, "values": {"unscreened_plasma_energy_of_free_electrons_eV": 1.52, "least_unscreened_plasma_energy_over_polarisations_eV": 0.3, "polarisation_of_plasmon_and_onset": "along c", "lowest_plasmon_eV": 0.48, "interband_onset_eV": null, "width_of_clear_window_above_plasmon_eV": 0.2, "reflectance_percent": {"450 nm": 37, "550 nm": 42, "633 nm": 45, "650 nm": 46}, "permittivity_at_633_nm": {"ε1": 1.8, "ε2": 12}, "interband_ε2": {"0.5 eV": 2.2, "0.75 eV": 2.1, "1 eV": 10, "1.25 eV": 17, "1.5 eV": 14, "2 eV": 11, "3 eV": 6.3, "5 eV": 3.1}, "colour_CIELAB": {"L*": 71, "a*": -1, "b*": 6, "C*": 6}, "sunlight_absorbed_by_an_opaque_piece_percent": 57, "daylight_through_a_10_nm_film_percent": 42, "width_of_hyperbolic_range_eV": 0.46, "absorption_of_a_small_sphere_in_water_um2_per_um3": {"400 to 700 nm": 27, "700 to 1350 nm": 5.0}, "mean_interband_ε2_from_800_to_2500_nm": 9.8}, "ground_state": {"method": "r²SCAN", "program": "dft", "energy_above_hull_meV_per_atom": 165, "magnetic_order": "none"}, "notes_on_the_results": {"notes": ["The free electrons' plasma energy is 1.52 eV (1.8 along a, 0.3 along b and 1.9 along c). The plasmon is given for light polarised along c, where the crystal conducts best. With the transitions between bands, the lowest plasmon lies at 0.48 eV, where that polarisation's ε₁ rises through zero and ε₂, with the free electrons' part, is 3.7. With such a loss a zero counts only if its width is under a fifth of its energy, and this one's width is 0.07 eV, which depends on the assumed damping. By axis, the lowest plasmons are: 0.81 eV along a, 4.23 eV (a zero at 2.95 eV is too damped) along b and 0.48 eV along c.", "Up to 8 eV, the mean ε₂ of the transitions between bands has a local peak of 19 at 1.2 eV. For light polarised along c, the ε₂ of the transitions between bands is already over 1 at 0.3 eV, the lowest energy that is looked at, so no onset is given. But it falls under 1 higher up. Counting only energies below 5 eV, it stays there longest from 0.43 eV, and that stretch ends at 0.68 eV. It stays under 1 from the plasmon up to 0.68 eV, which is a clear window of 0.20 eV.", "At 633 nm, by axis, ε is 5.4 + 13i along a, 4.0 + 13i along b and −4.1 + 8.8i along c. Depending on the polarisation, it reflects 41% along a, 43% along b and 52% along c, a contrast of 12 points by the unrounded values.", "Between 0.5 and 5 eV, a small sphere of it in water absorbs with its most prominent peak at 4.98 eV, where its cross-section for each volume is 84 μm² per μm³ and ε is −0.98 + 3.4i for the polarisation that absorbs most. The sphere's plasmon needs ε₁ near −3.5 and a small ε₂.", "From 0.3 eV, the lowest energy that is looked at, to 0.76 eV the crystal is hyperbolic: ε₁ is negative for one polarisation and positive for another, and in both larger in size than ε₂. The loss matters least at 0.52 eV, where ε is −22 + 6.0i along a, 13 + 1.6i along b and 3.5 + 3.0i along c. Its upper end is set by the negative ε₁, and just beyond it ε is −1.9 + 2.2i along a.", "The remaining notes are on the crystal's structure and ground state.", "The ground state's bands, in r²SCAN, touch or overlap only slightly, and that functional can close a real gap."]}, "run_times": {"this_property": ["r²SCAN single point with independent-particle optics (8 atoms, 336 k-points, 168-point k-mesh for the optics, 117 bands, k·p interpolation between the k-points): 68 s on 4 vCPUs (AMD EPYC)."]}}